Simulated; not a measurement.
{"formula": "Sc8SnS4", "space_group": "I4/m", "property": "plasma frequency and Fermi velocity", "method": {"name": "r²SCAN", "program": "The DFT code and BoltzTraP2 26.3.1", "known_error": "In our tests on 28 metals, its plasma frequencies missed the measured ones by 13% in the median and were mostly too high, most of all in the magnets Fe and FeSn, at 1.7 and 2.6 times the measured."}, "notes": ["BoltzTraP2 interpolated the bands from 114 irreducible k-points. The sums over the Fermi surface are at 300 K, without spin–orbit coupling. The plasma frequency is Drude's, unscreened. All electrons are taken to have one mean free path λ, which isn't calculated. Correlations that make electrons heavier are left out."], "structure": {"cell": {"a": 12.139, "c": 3.637}, "sites": [["Sc", "8h", 0.0471, 0.3476, 0], ["Sc", "8h", 0.3334, 0.3712, 0], ["Sn", "2a", 0, 0, 0], ["S", "8h", 0.1553, 0.6893, 0]], "relaxed_in": "r²SCAN", "starting_structure": "a calculated one from the Alexandria database"}, "values": {"plasma_frequency_eV": 1.94, "rms_fermi_velocity_1e5_m_per_s": 2.64, "resistivity_times_mean_free_path_1e-16_ohm_m2": 41.3, "lowest_plasma_frequency_eV": 1.49, "highest_plasma_frequency_eV": 2.62, "resistivity_times_mean_free_path_along_best_axis_1e-16_ohm_m2": 23.7, "resistivity_times_mean_free_path_along_worst_axis_1e-16_ohm_m2": 65.6}, "ground_state": {"method": "r²SCAN", "program": "dft", "energy_above_hull_meV_per_atom": 105, "magnetic_order": "none"}, "notes_on_the_results": {"notes": ["The plasma frequency is 1.49 eV in the ab plane and 2.62 along c, with a root mean square of 1.94. On their own k-mesh, these sums have 0.42 states per eV and atom at the Fermi level.", "The resistivity times λ is 65.6 × 10⁻¹⁶ Ω m² in the ab plane and 23.7 along c, with a harmonic mean of 41.3."]}, "run_times": {"this_property": ["r²SCAN single point with band energies, 3 runs (13 atoms, 192 k-points): from 10 s (bands at 53 k-points) to 14 s (bands at 320 k-points) on 16 vCPUs, summing to 35 s.", "BoltzTraP2, band interpolation and Boltzmann transport, 2 runs (13 atoms, 7 bands): 3 s (53 irreducible k-points) and 3 s (114 irreducible k-points) on 4 vCPUs (AMD EPYC).", "Together these used 9.7 vCPU-minutes."]}}